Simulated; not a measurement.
{"formula": "Fe3O4", "space_group": "P2/m", "property": "orbital make-up of the electronic states", "method": {"name": "r²SCAN+U (U = 2.5 eV on Fe), with Löwdin's projections of the states", "program": "our DFT code", "known_error": "In our tests on eleven compounds of Cr to Ni, VASP's U, which acts on other orbitals than our DFT code's, gave the d states 1 to 9 points more of the valence edge, in one made the lowest empty state another band's, and moved the d states' centre up by up to 0.4 eV and the anion's p down by up to 0.6 in the five where those were compared, while another choice of orbitals often changes a share by 10 to 60% of itself."}, "notes": ["Our DFT code projects the states on free atoms' orbitals, made orthogonal by Löwdin's method, and our own script averages over energy, so counts and shares are approximate.", "A shell's centre is the mean energy of the middle 80% of its filled states, over all its element's atoms, and its marks are the means around their 10% and 90% points. Its count includes its share of the bonds, so a formally empty shell has one too.", "What a shell has below the lowest energy that is counted, as in the 2s bands of N, O and F, is left out, so its count can be short.", "Energies are from the valence-band top, and states are counted down to −12 eV. A shell may have gaps between its marks, so its centre is a mean and needn't be a level. Weight in a distant band can pull a mark far out, and the centre too.", "The U lowers the filled states of the shell that it acts on and raises the empty ones, so these figures depend on its size.", "The shares of the highest filled and the lowest empty state are means over any states that are degenerate with them. Those within 0.3 eV can differ, since a flatter band nearby can outweigh that state.", "The rest of the states lies in shells that aren't named, such as most elements' outer s, or in no orbital, as between the atoms. Most metals' empty p shells aren't projected on, so their neighbours' counts and shares take in part of that weight.", "The remaining notes are on the crystal's structure and ground state.", "A real form can lie above another if it is made at high pressure or temperature. DFT can also misrank two forms, as r²SCAN puts rutile above anatase, and hcp Co above bcc.", "In our tests on oxides, the gap in r²SCAN with a U missed measured ones by 0.5 eV on average, and was about as often too wide as too narrow.", "r²SCAN+U can choose the wrong magnetic order, or give one to a crystal that really has none."], "caution": "The crystal's structure or ground state is in some doubt; see the notes after the results.", "values": {"filled_shells": {"Fe 3d": {"electrons_per_atom": 5.8, "centre_eV": -6.04, "lower_mark_eV": -8.5, "upper_mark_eV": -1.9}, "O 2p": {"electrons_per_atom": 5.2, "centre_eV": -4.69, "lower_mark_eV": -7.6, "upper_mark_eV": -2.3}}, "shares_within_0.3_eV_of_the_valence_band_top_percent": {"Fe 3d": 84, "O 2p": 15, "the rest": 1}, "shares_within_0.3_eV_of_the_conduction_band_bottom_percent": {"Fe 3d": 92, "O 2p": 6, "the rest": 2}, "shares_of_the_highest_filled_state_percent": {"Fe 3d": 66, "O 2p": 33, "the rest": 1}, "shares_of_the_lowest_empty_state_percent": {"Fe 3d": 94, "O 2p": 4, "the rest": 2}, "other_spins_edge_below_the_valence_band_top_eV": 0.15, "other_spins_edge_above_the_conduction_band_bottom_eV": 0.58, "top_and_bottom_have_opposite_spins": true}, "structure": {"cell": {"a": 5.938, "b": 5.974, "c": 8.565, "beta": 90.14}, "sites": [["Fe", "1a", 0, 0, 0], ["Fe", "1d", 0.5, 0, 0], ["Fe", "1f", 0, 0.5, 0.5], ["Fe", "1h", 0.5, 0.5, 0.5], ["Fe", "2m", 0.2481, 0, 0.6217], ["Fe", "2n", 0.251, 0.5, 0.8782], ["Fe", "4o", 0.2508, 0.251, 0.2511], ["O", "2m", 0.007, 0, 0.2424], ["O", "2m", 0.4846, 0, 0.2568], ["O", "2n", 0.018, 0.5, 0.2669], ["O", "2n", 0.4789, 0.5, 0.2619], ["O", "4o", 0.2385, 0.2542, 0.4917], ["O", "4o", 0.2422, 0.2357, 0.0207]], "relaxed_in": "r²SCAN+U (U = 2.5 eV on Fe)", "starting_structure": "a calculated one from the Materials Project"}, "ground_state": {"method": "r²SCAN+U", "program": "our DFT code", "energy_above_hull_meV_per_atom": 9, "magnetic_order": "ferrimagnetic"}, "notes_on_the_results": {"notes": ["The remaining notes are on the crystal's structure and ground state.", "The crystal lies 9 meV per atom above another structure of this formula, one from the Materials Project in space group Imma.", "The electrons with a U may settle in several states, and this is the lowest that a search found in this cell."]}, "run_times": {"this_property": ["Our DFT code, r²SCAN+U single point with density of states (28 atoms, 100 k-points, 700-point k-mesh for the density of states, spin-polarised): 4.5 min on 16 vCPUs (AMD EPYC)."]}}